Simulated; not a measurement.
{"formula": "BaZn2GaP", "space_group": "I4mm", "property": "Bader charges", "method": {"name": "r²SCAN, with Bader's analysis of the density", "program": "our DFT code", "known_error": "In our tests on over 100 crystals, our DFT code's and VASP's mean charges of an element differed by 0.01 e in the median, and by about 0.3 e at most, in perchlorates, where our DFT code's match a calculation with all the electrons."}, "notes": ["A Bader charge is not an oxidation state: in a salt it's usually smaller, and in an alloy it also counts how the atoms share the space.", "Our own script averages the atoms' charges, and gives any maximum of the density on a bond between two like atoms of a non-metal or metalloid to those atoms.", "Electrons between the atoms, as in an electride, count as an atom's unless the density has a maximum there."], "structure": {"cell": {"a": 4.531, "c": 10.175}, "sites": [["Ba", "2a", 0, 0, 0], ["Zn", "4b", 0, 0.5, 0.2494], ["Ga", "2a", 0, 0, 0.3627], ["P", "2a", 0, 0, 0.6043]], "relaxed_in": "r²SCAN", "starting_structure": "a calculated one from the Open Quantum Materials Database"}, "values": {"mean_charges_e": {"Ba": 1.25, "Zn": 0.1, "Ga": -0.25, "P": -1.21}, "mean_basin_volumes_Å3": {"Ba": 25.0, "Zn": 17.1, "Ga": 19.4, "P": 25.8}}, "ground_state": {"method": "r²SCAN", "program": "our DFT code", "energy_above_hull_meV_per_atom": 109, "magnetic_order": "none"}, "run_times": {"this_property": ["Our DFT code, r²SCAN single point with Bader charges (5 atoms, 864 k-points): 14 s on 4 vCPUs (AMD EPYC)."]}}